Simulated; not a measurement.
{"formula": "ErNiC2", "space_group": "Amm2", "property": "electric field gradients and quadrupole couplings", "method": {"name": "r²SCAN", "program": "our DFT code", "known_error": "In our tests on 74 crystals, 83 quadrupole couplings of various elements lay typically 10% from the measured ones, and within 25% four times in five, though small ones can be far off."}, "notes": ["The gradients are for atoms at rest. Vzz is the tensor's principal value of largest size. A coupling is the size of eQVzz/h, for the isotope's tabulated quadrupole moment Q (Stone, IAEA, INDC(NDS)-0833, 2021).", "The gradient at Ni is less sure than the known error says. In our repeats of gradients over 0.3 × 10²¹ V/m² that passed our other checks, our DFT code's and VASP's sizes differed by over a quarter at 17 of 48 sites of Ni and 12 of 44 of Ir, against 4% of all others.", "In our tests on five metals of lanthanides with 4f in the core, each relaxed in both codes, our DFT code's and VASP's gradients at atoms other than the lanthanide and Pt differed by up to a quarter, and small ones and their asymmetries by more.", "Any hyperfine field from the 4f moments of Er is left out.", "The remaining notes are on the crystal's structure and ground state.", "Er is calculated as trivalent, with its 4f electrons held in the core, so their moment and levels are left out. Its PAW file is pslibrary's, regenerated with an added f projector that was set by agreement with VASP."], "caution": "Some of these results are doubtful; see the notes after them.", "structure": {"cell": {"a": 3.528, "b": 4.468, "c": 5.947}, "sites": [["Er", "2a", 0, 0, 0], ["Ni", "2b", 0.5, 0, 0.3907], ["C", "4e", 0.5, 0.1532, 0.7002]], "relaxed_in": "r²SCAN", "starting_structure": "a calculated one from the Materials Project"}, "values": {"sites": {"Er": {"Vzz_1e21_V_per_m2": null}, "Ni": {"Vzz_1e21_V_per_m2": -0.8, "asymmetry": 0.22, "Vzz_axis": "along c", "isotope": "61Ni", "quadrupole_coupling_size_MHz": 3.13, "highest_NQR_line_MHz": 1.58}, "C": {"Vzz_1e21_V_per_m2": -2.69, "asymmetry": 0.25}}}, "ground_state": {"method": "r²SCAN", "program": "our DFT code", "energy_above_hull_meV_per_atom": 0, "magnetic_order_without_4f_moments": "none"}, "notes_on_the_results": {"notes": ["In 10²¹ V/m², Vzz comes out as −3.82 (asymmetry 0.74) at Er. That isn't given as a value, since the 4f electrons are frozen as a round shell, which leaves out their own gradient.", "By Löwdin's projections, Ni's d orbitals hold 8.70 electrons, and dxy + dx²−y² − (dxz + dyz)/2 − dz² is +0.15, with z along the axis of Vzz. These counts move charge from anions to cations, so they compare only between sites with like neighbours, and to about 0.03 electron. A positive imbalance makes Vzz more positive, but uneven p orbitals, which aren't counted, often outweigh it.", "At C, a coarser mesh of k-points may change the gradient by up to a quarter, or by 0.04 × 10²¹ V/m² where it is small."]}, "run_times": {"this_property": ["Our DFT code, r²SCAN single point with electric field gradients, 2 runs (4 atoms): 17 s (8,424 k-points) and 33 s (21,250 k-points) on 16 vCPUs (AMD EPYC).", "Our DFT code, r²SCAN single point (4 atoms, 4,500 k-points): 42 s on 4 vCPUs (AMD EPYC).", "Together these used 16 vCPU-minutes."]}}